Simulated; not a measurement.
{"formula": "Nb6SnBi", "space_group": "Pm-3", "property": "optical response and colour of a metal", "method": {"name": "r²SCAN", "program": "dft", "known_error": "In our tests on 21 metals, its reflectance near 633 nm missed the measured one by 4 percentage points in the median, but by 19 to 28 in copper, TiN and AuAl₂, and in an earlier test by 38 in VN."}, "notes": ["The spectrum is that of independent particles, without local fields or spin–orbit coupling. The free electrons' damping isn't calculated, but taken as 0.1 eV. The transitions between bands are smeared by 0.1 eV, and their lifetimes, which would smooth peaks and dips, are left out.", "A reflectance is a flat surface's at normal incidence, and the colour is that of its mirror reflection in daylight. They and ε are means over polarisations. The film is free-standing and has that mean ε, and the sunlight is AM1.5G. The sphere is far smaller than the wavelength, and a value for a range is a mean over photon energy.", "The lowest plasmon is taken as the first energy at which ε₁ rises through zero with an ε₂ under 2, or under 5 if that zero is sharp. The strongest peak of energy loss can lie far higher. Over 8 eV ε₁ often grazes zero, so the plasmon can be many eV wide, and another zero could have counted. Its energy hasn't been tested against measurement."], "values": {"unscreened_plasma_energy_of_free_electrons_eV": 2.93, "lowest_plasmon_eV": 19.39, "interband_onset_eV": null, "reflectance_percent": {"450 nm": 54, "550 nm": 56, "633 nm": 57, "650 nm": 58}, "permittivity_at_633_nm": {"ε1": 2.3, "ε2": 27}, "interband_ε2": {"0.5 eV": 69, "0.75 eV": 54, "1 eV": 37, "1.25 eV": 38, "1.5 eV": 38, "2 eV": 26, "3 eV": 22, "5 eV": 9.0}, "colour_CIELAB": {"L*": 80, "a*": -1, "b*": 1, "C*": 1}, "sunlight_absorbed_by_an_opaque_piece_percent": 40, "daylight_through_a_10_nm_film_percent": 16, "absorption_of_a_small_sphere_in_water_um2_per_um3": {"400 to 700 nm": 10, "700 to 1350 nm": 3.7}, "mean_interband_ε2_from_800_to_2500_nm": 45}, "structure": {"cell": {"a": 5.331}, "sites": [["Nb", "6f", 0.2467, 0, 0.5], ["Sn", "1a", 0, 0, 0], ["Bi", "1b", 0.5, 0.5, 0.5]], "relaxed_in": "r²SCAN", "starting_structure": "a guess, made by putting other elements into another crystal's structure, and relaxing or resizing it with learned potentials"}, "ground_state": {"method": "r²SCAN", "program": "dft", "energy_above_hull_meV_per_atom": 0, "magnetic_order": "none"}, "notes_on_the_results": {"notes": ["The mean ε₁ first rises through zero at 0.87 eV, but with an ε₂ of 44 that is too damped to count as a plasmon. The lowest zero that is sharp, or has little loss, is the plasmon at 19.39 eV.", "The mean ε₂ of the transitions between bands is already over 1 at 0.3 eV, the lowest energy that is looked at, so no onset is given. A clear window, in which it stays under 1 just above the plasmon, is looked for only where the plasmon lies under 5 eV.", "The absorption of a small sphere of it in water has no strong, clear peak between 0.5 and 5 eV, but rises to 59 μm² per μm³ by 5 eV. The sphere's plasmon needs ε₁ near −3.5 and a small ε₂."]}, "run_times": {"this_property": ["r²SCAN single point with independent-particle optics (8 atoms, 432 k-points, 129 bands, k·p interpolation between the k-points): 49 s on 4 vCPUs (AMD EPYC)."]}}